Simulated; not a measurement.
{"formula": "BaYPuO6", "space_group": "P-31c", "property": "effective masses", "method": {"name": "r²SCAN without spin–orbit coupling or phonons, as the bare bands' conductivity masses, averaged over each edge's carriers at 300 K", "program": "The DFT code and BoltzTraP2 26.3.1"}, "notes": ["A carrier's mass is the harmonic mean over directions.", "The distance to the next band is the least at one k-point, among the states within 0.1 eV of the edge.", "A density-of-states mass is that of one band with both spins which would hold as many carriers.", "The moments are held in their order, which a real crystal may have lost at 300 K. Another order, even of nearly the same energy, can halve or double a heavy mass.", "In reality an actinide's 5f bands are much changed by spin–orbit coupling and by correlation, which are left out, so the figures for any edge that is made of them are only a rough guide.", "The remaining notes are on the crystal's structure and ground state.", "A partly filled 5f shell has several states in r²SCAN, and a calculation can end in one that is up to 0.1 eV per atom above the lowest, with another gap and another ranking of the magnetic orders.", "r²SCAN puts the filled 5f levels of plutonium too high and the empty ones too low, so the real gap may be much wider than r²SCAN's, as it was by 1.5 to 2 eV in our tests of three dioxides.", "With spin–orbit coupling a gap in r²SCAN is usually too narrow, so it needn't be nearer the real one than the gap without.", "r²SCAN can choose the wrong magnetic order, or give one to a crystal that really has none."], "caution": "Some of these results are doubtful; see the notes after them.", "structure": {"cell": {"a": 5.799, "c": 10.884}, "sites": [["Ba", "2b", 0, 0, 0], ["Y", "2c", "1/3", "2/3", 0.25], ["Pu", "2d", "2/3", "1/3", 0.25], ["O", "12i", 0.0331, 0.3909, 0.6493]], "relaxed_in": "r²SCAN", "starting_structure": "a calculated one from the Alexandria database"}, "values": {"electron_mass_mₑ": 20, "electron_masses_by_direction_mₑ": {"in the ab plane": 18, "along c": 28}, "electron_density_of_states_mass_mₑ": 13, "effective_density_of_conduction_states_at_300_K_per_cm3": 1.2e+21, "conduction_bottom_at": "M", "distance_to_the_next_conduction_band_of_its_spin_eV": 0.0, "distance_to_the_conduction_bottom_of_the_other_spin_eV": 0.15, "hole_mass_mₑ": 4.1, "hole_masses_by_direction_mₑ": {"in the ab plane": 6.6, "along c": 2.3}, "hole_density_of_states_mass_mₑ": 2.6, "effective_density_of_valence_states_at_300_K_per_cm3": 1.1e+20, "valence_top_at": "Γ", "distance_to_the_next_valence_band_of_its_spin_eV": 0.07, "distance_to_the_valence_top_of_the_other_spin_eV": 0.13}, "ground_state": {"method": "r²SCAN", "program": "dft", "energy_above_hull_meV_per_atom": 62, "magnetic_order": "ferromagnetic", "kind_of_order_is_decided_in_this_method": false}, "notes_on_the_results": {"notes": ["The remaining notes are on the crystal's structure and ground state.", "The ground state's moments on plutonium are the spins alone, without the orbital moments that spin–orbit coupling brings. The real moments on plutonium, and their order, may be quite different, or they may vanish.", "The magnetic order is undecided, since the lowest states are too close to rank with confidence.", "The gap depends on the order: in r²SCAN and on the same k-points, another state, with opposed spins and no net moment, has a gap that is 0.08 eV wider."], "on_the_method": {"known_error": "We have no test on magnets or on bands as narrow as its electrons' and holes', whose masses depend strongly on the functional, and whose real carriers often hop as small polarons."}}, "run_times": {"this_property": ["r²SCAN single point with band energies, 5 runs (18 atoms, 150 k-points, spin-polarised): from 22 s (bands at 54 k-points) to 75 s (bands at 320 k-points) on 16 vCPUs (AMD EPYC), summing to 3.9 min.", "BoltzTraP2, band interpolation and Boltzmann transport (18 atoms, 24 bands, 193 irreducible k-points): 10 s on 4 vCPUs (AMD EPYC).", "Together these used 63 vCPU-minutes."]}}